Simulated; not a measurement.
{"molecule": "In(AsH3)", "what": "The cross section and rate for the ionisation of (arsine)indium by electrons, with its polarisability, in the gas", "formula": "H3AsIn", "ligands": {"AsH3": "arsine"}, "about": "Each species is calculated as one molecule in vacuum, in its lowest form found. Molecules are chosen to fill series, and some have never been made.", "series": ["The ions of M(AsH3), in the gas", "The ions of InL (L neutral), in the gas", "The ions of InHₙ(AsH3), in the gas", "The ions of InMeₙ(AsH3), in the gas", "The ions of InClₙ(AsH3), in the gas"], "method": {"structure": "The lowest form found of the neutral, a doublet, from starts that the learned potential OrbMol-v2 proposed. It was relaxed in ωB97X-D3(BJ), in PySCF.", "cross_section": "The binary-encounter-Bethe (BEB) model of Kim and Rudd (Phys. Rev. A 50, 3954), a formula with no fitted constant, on the binding and kinetic energies of Hartree–Fock orbitals from PySCF 2.15.1. Those are in def2-TZVP. The level with the largest share (100%) of the orbital that ωB97X-D3(BJ)'s ion lacks is moved to ωB97M-V's vertical ionisation energy, as is any that lies above that, and the others keep Hartree–Fock's energies, which are often too deep. The rates depend strongly on those levels, so they're rougher than the peak. It's the total over all the ions that a collision gives, but leaves out excitation followed by autoionisation. Orbitals of like energies are listed together. Atoms beyond Ne have that basis uncontracted, and SBKJC core potentials, after Huo and Kim (Chem. Phys. Lett. 319, 576). Ionisation from those cores is left out.", "on_G₀W₀'s_levels": "The same sum, on ωB97X-D3(BJ)'s orbitals in that basis, with their binding energies from PySCF's G₀W₀ (density-fitted, by analytic continuation), and with no level moved. Each estimates a band of the photoelectron spectrum, without spin–orbit coupling, though beyond about 20 eV a real band often breaks up into satellites. Levels that DFT puts deeper than 40 eV only keep DFT's energies, and are marked so. A level's make-up is Löwdin's, in the free atoms' orbitals. Each spin has levels of its own, which only roughly stand for the ion's multiplets.", "dipole_and_polarisability": "ωB97M-V without its VV10 term, in PySCF, with all electrons in x2c-TZVPPall and diffuse functions. The polarisability is the electronic part alone, from the dipole in small static fields."}, "checks_against_measurements": ["On 13 measured peak cross sections of main-group molecules (etchants, CO2 and halides of Si, Ga, Ge and Sn), BEB on Hartree–Fock's levels is off by a mean of 1.54 Å² (20.6%), and it misses the limits that were set beforehand (20% in values, 50% in their differences, and 85% of those with the right sign). Its mean signed error is -9.8%, and its largest is 3.71 Å². Its differences between related molecules are 38% off, and 10 of the 11 that are clearly not zero have the right sign. On those 13, BEB on G₀W₀'s levels is off by 22.7%, and misses the limits too. On 7 more (alcohols, oxides of nitrogen and C2H2), which are too few to judge, the two are off by 12.5% and 20.6%, or 16.1% and 19.5% with a rough value for SiMe4.", "The rates, and the cross sections away from the peak, aren't checked.", "On 240 measured photoelectron bands up to 20 eV, of 50 small closed-shell molecules with no metal (matched in order), G₀W₀ is off by a mean of 0.24 eV (1.6%) and at most 1.0 eV, which passes the limit of 3% that was set beforehand. On 58 measured first bands of closed shells, many with heavy atoms, G₀W₀ is off by a mean of 0.15 eV (1.3%) and at most 0.5 eV, which passes the limit of 3% that was set beforehand. Radicals' aren't checked.", "On 16 measured polarisabilities (of hydrides, halides, three metallocenes and OsO4), ωB97M-V is off by a mean of 0.31 Å³ (3.6%), which passes the limit of 6% that was set beforehand, as do its trends. It had no case like this one, so this counts as unchecked."], "vertical_ionisation_energy_eV": {"ωB97M-V": 5.29, "PBE0-D3(BJ)": 5.35, "r²SCAN-D4": 5.45, "B2GP-PLYP-D3(BJ)": 5.26, "CCSD(T)": 5.3}, "Hartree–Fock_orbitals_[binding_eV,kinetic_eV,electrons]": [[5.3, 10.6, 1, "moved to the ionisation energy"], [8.5, 16.6, 1], [9.3, 16.4, 1], [12.3, 13.9, 1], [12.9, 13.6, 1], [14.3, 14.8, 3], [14.5, 14.6, 1], [23.7, 10.7, 2], [27.1, 122.7, 10], [96.6, 89.6, 6], [143.9, 59.8, 2]], "BEB_cross_section_Å²": {"8 eV": 1.49, "10 eV": 2.58, "12 eV": 3.62, "15 eV": 5.1, "20 eV": 7.33, "30 eV": 9.6, "50 eV": 10.9, "70 eV": 10.6, "100 eV": 9.73, "200 eV": 7.29, "500 eV": 4.2, "1000 eV": 2.55}, "its_peak": {"eV": 52, "Å²": 10.9}, "BEB_rate_coefficient_for_Maxwellian_electrons_m³_per_s": {"kT = 2 eV": {"value": 3.4e-15, "with_the_methods'_highest_and_lowest_ionisation_energies": [3e-15, 3.5e-15]}, "kT = 3 eV": {"value": 1.2e-14, "with_the_methods'_highest_and_lowest_ionisation_energies": [1.1e-14, 1.2e-14]}, "kT = 5 eV": {"value": 3.9e-14, "with_the_methods'_highest_and_lowest_ionisation_energies": [3.7e-14, 4e-14]}, "kT = 10 eV": {"value": 1.2e-13, "with_the_methods'_highest_and_lowest_ionisation_energies": [1.2e-13, 1.2e-13]}}, "on_G₀W₀'s_levels": {"G₀W₀_levels_[binding_eV,kinetic_eV,electrons,make-up]": [[5.2, 11.7, 1, "87% In 5p"], [9.0, 17.8, 1, "59% In 5s, 21% As 4p"], [9.4, 17.5, 1, "49% In 5s, 27% As 4p"], [11.9, 14.7, 1, "47% As 4p, 35% In 5s"], [12.3, 14.6, 1, "41% In 5s, 40% As 4p"], [13.5, 14.9, 3, "51% H 1s, 46% As 4p"], [13.7, 14.7, 1, "46% As 4p, 44% H 1s"], [21.1, 13.9, 2, "58% As 4s, 32% H 1s"], [23.6, 120.7, 10, "99% In 4d"], [84.4, 89.9, 6, "100% In 4p", "DFT's"], [127.5, 60.5, 2, "100% In 4s", "DFT's"]], "BEB_cross_section_Å²": {"8 eV": 1.52, "10 eV": 2.46, "12 eV": 3.45, "15 eV": 5.11, "20 eV": 7.42, "30 eV": 10.0, "50 eV": 11.4, "70 eV": 11.2, "100 eV": 10.3, "200 eV": 7.76, "500 eV": 4.49, "1000 eV": 2.73}, "its_peak": {"eV": 54, "Å²": 11.4}, "BEB_rate_coefficient_for_Maxwellian_electrons_m³_per_s": {"kT = 2 eV": 3.4e-15, "kT = 3 eV": 1.2e-14, "kT = 5 eV": 3.9e-14, "kT = 10 eV": 1.2e-13}, "agreement": "Its first level, at 5.21 eV, is within 1% of ωB97M-V's vertical ionisation energy without its spin–orbit shift. Its peak is 5% above that on Hartree–Fock's levels, and its rate at kT = 3 eV is 1% below theirs."}, "in_ωB97M-V": {"dipole_moment_D": 1.6, "mean_polarisability_Å³": 17.0}, "atoms_in_ωB97X-D3(BJ)_Å": "In 0.000 0.000 0.000; As -0.666 0.824 -2.711; H -1.304 2.092 -3.240; H -0.107 0.393 -4.051; H -1.921 -0.012 -2.809", "run_times": ["ωB97X-D3(BJ) relaxations of a neutral species, with its vibrations, and its single points in four functionals and with spin–orbit coupling, and its ions at that structure, its Hartree–Fock orbitals and its dipole in small fields, in PySCF (5 atoms): 462 s on 4 vCPUs (AMD EPYC).", "ωB97X-D3(BJ) single points of a neutral and its cation, with the neutral's Hartree–Fock orbitals and G0W0 levels, in PySCF (5 atoms): 24 s on 4 vCPUs (AMD EPYC)."]}